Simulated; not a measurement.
{"series": "Exchange of hydroxide, oxide or water for C₂H₄O₂, to give Mo(VI) with 2 × acetate, at a net charge of q", "what_changes": "the net charge q, by protons", "about": "These values are gathered from the members' own records, and the series may have further members that aren't given here. A pair of members is compared in the methods that have both. The methods disagree on it if two put it in opposite orders, each by more than any stated margin, and it's otherwise too close to tell if one is within that margin. Signs are counted likewise. A percentage is null where the mean size is within the margin. Agreement between methods doesn't show that they're right.", "quantities": [{"quantity": "log₁₀ K of exchange, with 12 outer waters", "methods_and_checks": ["Single points in def2-TZVPD and SMD water, with any CCSD(T) in a local approximation (DLPNO) and near its basis limit, on B3LYP-D4's structures and vibrations of the lowest forms that a learned potential proposed, at 25 °C. Any CCSD(T) has ωB97M-V's outer waters. All methods share their arrangements, which scatter by about 6 kJ/mol a solute, so small differences between members may be chance. We found too few measured constants of this sort to check it. As a rough guide, this is the check of our binding constants. Against 553 binding constants that were measured, or follow from measured constants, ωB97M-V's values with 12 outer waters were 2.5 powers of ten off on average (50% of their mean size), with a mean error of +1.8.", {"for": ["q = 0", "q = −2"], "about": "The local approximation can err more for a metal's oxo ions than for other species. On seven such reactions it was within 0.04 eV of canonical CCSD(T) for four, and off by 1.0, 2.2 and 2.3 powers of ten for the rest, the last being for HMnO₄'s pKa with no outer waters, which it puts at −2.0 against the canonical −4.3 (about 50% off)."}], "members": [{"member": "q = 0", "note": "[MoO₂(C₂H₃O₂)(OH)(H₂O)₂] + C₂H₄O₂ ⇌ [MoO₂(C₂H₃O₂)(C₂H₄O₂)(OH)(H₂O)] + H₂O.", "ωB97M-V": -1.8, "PBE0-D3(BJ)": -3.8, "r²SCAN-D4": -4.4, "CCSD(T)": -1.0}, {"member": "q = −1", "note": "[MoO₃(C₂H₃O₂)(H₂O)]⁻ + C₂H₄O₂ ⇌ [MoO₃(C₂H₃O₂)(C₂H₄O₂)]⁻ + H₂O.", "ωB97M-V": -0.5, "PBE0-D3(BJ)": -0.4, "r²SCAN-D4": -0.7}, {"member": "q = −2", "note": "[MoO₃(C₂H₃O₂)(OH)]²⁻ + C₂H₄O₂ ⇌ [MoO₃(C₂H₃O₂)₂(H₂O)]²⁻. Its record lists a doubt.", "ωB97M-V": 2.7, "PBE0-D3(BJ)": 0.7, "r²SCAN-D4": 2.7, "CCSD(T)": 4.4}], "agreement": {"margin": 0.5, "all methods": {"on_each_member's_sign": {"agree": 2, "disagree": 0, "too_close_to_tell": 1}, "on_each_pair's_order": {"agree": 3, "disagree": 0}}, "PBE0-D3(BJ) against ωB97M-V": {"on_each_member's_sign": {"agree": 2, "disagree": 0, "too_close_to_tell": 1}, "on_each_pair's_order": {"agree": 3, "disagree": 0}, "mean_difference": -1.3, "mean_absolute_difference_as_percent_of_the_mean_size": 82.0, "mean_absolute_difference_in_changes_between_members_as_percent_of_their_mean_size": 46.7}, "r²SCAN-D4 against ωB97M-V": {"on_each_member's_sign": {"agree": 2, "disagree": 0, "too_close_to_tell": 1}, "on_each_pair's_order": {"agree": 3, "disagree": 0}, "mean_difference": -0.933, "mean_absolute_difference_as_percent_of_the_mean_size": 56.0, "mean_absolute_difference_in_changes_between_members_as_percent_of_their_mean_size": 57.8}, "CCSD(T) against ωB97M-V": {"on_each_member's_sign": {"agree": 2, "disagree": 0}, "on_each_pair's_order": {"agree": 1, "disagree": 0}, "mean_difference": 1.25, "mean_absolute_difference_as_percent_of_the_mean_size": 55.6, "mean_absolute_difference_in_changes_between_members_as_percent_of_their_mean_size": 20.0}}}, {"quantity": "log₁₀ K of exchange, with no outer waters", "methods_and_checks": ["Single points in def2-TZVPD and SMD water, with any CCSD(T) in a local approximation (DLPNO) and near its basis limit, on B3LYP-D4's structures and vibrations of the lowest forms that a learned potential proposed, at 25 °C. Each species' form was chosen by ωB97M-V, allowing for outer waters, and so needn't be its lowest without them, or in another method. We found too few measured constants of this sort to check it. As a rough guide, this is the check of our binding constants. Against 553 binding constants that were measured, or follow from measured constants, ωB97M-V's values with no outer waters were 9.3 powers of ten off on average (185% of their mean size), with a mean error of +9.3.", "The local approximation can err more for a metal's oxo ions than for other species. On seven such reactions it was within 0.04 eV of canonical CCSD(T) for four, and off by 1.0, 2.2 and 2.3 powers of ten for the rest, the last being for HMnO₄'s pKa with no outer waters, which it puts at −2.0 against the canonical −4.3 (about 50% off)."], "members": [{"member": "q = 0", "note": "[MoO₂(C₂H₃O₂)(OH)(H₂O)₂] + C₂H₄O₂ ⇌ [MoO₂(C₂H₃O₂)(C₂H₄O₂)(OH)(H₂O)] + H₂O.", "ωB97M-V": -1.1, "PBE0-D3(BJ)": -1.7, "r²SCAN-D4": -2.0, "LC-ωPBE-D3(BJ)": -1.1, "CCSD(T)": -0.4}, {"member": "q = −1", "note": "[MoO₃(C₂H₃O₂)]⁻ + C₂H₄O₂ ⇌ [MoO₃(C₂H₃O₂)(C₂H₄O₂)]⁻.", "ωB97M-V": -1.1, "PBE0-D3(BJ)": -1.8, "r²SCAN-D4": 0.7, "LC-ωPBE-D3(BJ)": -1.6, "CCSD(T)": -1.0}, {"member": "q = −2", "note": "[MoO₃(C₂H₃O₂)(OH)]²⁻ + C₂H₄O₂ ⇌ [MoO₃(C₂H₃O₂)₂(H₂O)]²⁻. Its record lists a doubt.", "ωB97M-V": 1.0, "PBE0-D3(BJ)": 1.0, "r²SCAN-D4": 2.6, "LC-ωPBE-D3(BJ)": 0.8, "CCSD(T)": 2.7}], "agreement": {"margin": 0.5, "all methods": {"on_each_member's_sign": {"agree": 1, "disagree": 1, "too_close_to_tell": 1}, "on_each_pair's_order": {"agree": 2, "disagree": 1}}, "PBE0-D3(BJ) against ωB97M-V": {"on_each_member's_sign": {"agree": 3, "disagree": 0}, "on_each_pair's_order": {"agree": 2, "disagree": 0, "too_close_to_tell": 1}, "mean_difference": -0.433, "mean_absolute_difference_as_percent_of_the_mean_size": 40.6, "mean_absolute_difference_in_changes_between_members_as_percent_of_their_mean_size": 33.3}, "r²SCAN-D4 against ωB97M-V": {"on_each_member's_sign": {"agree": 2, "disagree": 1}, "on_each_pair's_order": {"agree": 2, "disagree": 0, "too_close_to_tell": 1}, "mean_difference": 0.833, "mean_absolute_difference_as_percent_of_the_mean_size": 134.4, "mean_absolute_difference_in_changes_between_members_as_percent_of_their_mean_size": 128.6}, "LC-ωPBE-D3(BJ) against ωB97M-V": {"on_each_member's_sign": {"agree": 3, "disagree": 0}, "on_each_pair's_order": {"agree": 2, "disagree": 0, "too_close_to_tell": 1}, "mean_difference": -0.233, "mean_absolute_difference_as_percent_of_the_mean_size": 21.9, "mean_absolute_difference_in_changes_between_members_as_percent_of_their_mean_size": 23.8}, "CCSD(T) against ωB97M-V": {"on_each_member's_sign": {"agree": 2, "disagree": 0, "too_close_to_tell": 1}, "on_each_pair's_order": {"agree": 2, "disagree": 0, "too_close_to_tell": 1}, "mean_difference": 0.833, "mean_absolute_difference_as_percent_of_the_mean_size": 78.1, "mean_absolute_difference_in_changes_between_members_as_percent_of_their_mean_size": 76.2}}}, {"quantity": "the product's shortest bond from the centre to that ligand, in Å", "methods_and_checks": ["B3LYP-D4 in C-PCM water, with no outer waters. Each species' form was chosen by ωB97M-V, allowing for outer waters, and so needn't be its lowest without them, or in another method."], "members": [{"member": "q = 0", "note": "In [MoO₂(C₂H₃O₂)(C₂H₄O₂)(OH)(H₂O)].", "B3LYP-D4": 2.007}, {"member": "q = −1", "note": "In [MoO₃(C₂H₃O₂)(C₂H₄O₂)]⁻.", "B3LYP-D4": 2.213}, {"member": "q = −2", "note": "In [MoO₃(C₂H₃O₂)₂(H₂O)]²⁻.", "B3LYP-D4": 2.245}]}]}